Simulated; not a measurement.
{"formula": "MgCoRhSi", "space_group": "F-43m", "property": "optical response and colour of a metal", "method": {"name": "r²SCAN", "program": "dft", "known_error": "In our tests on 21 metals, its reflectance near 633 nm missed the measured one by 4 percentage points in the median, but by 19 to 28 in copper, TiN and AuAl₂, and in an earlier test by 38 in VN."}, "notes": ["The spectrum is that of independent particles, without local fields or spin–orbit coupling. The free electrons' damping isn't calculated, but taken as 0.1 eV. The transitions between bands are smeared by 0.1 eV, and their lifetimes, which would smooth peaks and dips, are left out.", "A reflectance is a flat surface's at normal incidence, and the colour is that of its mirror reflection in daylight. They and ε are means over polarisations. The film is free-standing and has that mean ε, and the sunlight is AM1.5G. The sphere is far smaller than the wavelength, and a value for a range is a mean over photon energy.", "These are the figures of the magnetic order that is given, and can change much with that order. The plasma energy and colour can be far off if the moments are false. Its magnetic order, with its orbitals, has less symmetry than the structure, and so adds to any difference between polarisations. Domains, or warmth, would average that part out.", "The lowest plasmon is taken as the first energy at which ε₁ rises through zero with an ε₂ under 2, or under 5 if that zero is sharp. The strongest peak of energy loss can lie far higher. Over 8 eV ε₁ often grazes zero, so the plasmon can be many eV wide, and another zero could have counted. Its energy hasn't been tested against measurement.", "The remaining notes are on the crystal's structure and ground state.", "r²SCAN puts the magnetic metals Cr, Fe and Co too low in energy beside many of their compounds, so one that has been made can seem unstable, most of all where that element is among its competing phases.", "r²SCAN can give a metal moments that are too large, or that the real one lacks, and can choose the wrong order."], "values": {"unscreened_plasma_energy_of_free_electrons_eV": 4.33, "lowest_plasmon_eV": 18.94, "interband_onset_eV": null, "reflectance_percent": {"450 nm": 46, "550 nm": 52, "633 nm": 52, "650 nm": 53}, "permittivity_at_633_nm": {"ε1": -0.5, "ε2": 18}, "interband_ε2": {"0.5 eV": 26, "0.75 eV": 18, "1 eV": 19, "1.25 eV": 19, "1.5 eV": 26, "2 eV": 17, "3 eV": 10, "5 eV": 7.7}, "plasmonic_quality_−ε1/ε2_at_633_nm": 0.03, "colour_CIELAB": {"L*": 77, "a*": -2, "b*": 5, "C*": 6}, "sunlight_absorbed_by_an_opaque_piece_percent": 46, "daylight_through_a_10_nm_film_percent": 27, "width_of_hyperbolic_range_eV": null, "absorption_of_a_small_sphere_in_water_um2_per_um3": {"400 to 700 nm": 19, "700 to 1350 nm": 5.6}, "mean_interband_ε2_from_800_to_2500_nm": 21}, "structure": {"cell": {"a": 5.839}, "sites": [["Mg", "4a", 0, 0, 0], ["Co", "4c", 0.25, 0.25, 0.25], ["Rh", "4d", 0.75, 0.75, 0.75], ["Si", "4b", 0.5, 0.5, 0.5]], "relaxed_in": "r²SCAN", "starting_structure": "a calculated one from the Open Quantum Materials Database"}, "ground_state": {"method": "r²SCAN", "program": "dft", "energy_above_hull_meV_per_atom": 73, "magnetic_order": "antiferromagnetic"}, "notes_on_the_results": {"notes": ["The free electrons' plasma energy is 4.33 eV (4.4 along a, 4.4 along b and 4.1 along c). The mean ε₁ first rises through zero at 1.00 eV, but with an ε₂ of 21 that is too damped to count as a plasmon. The lowest zero that is sharp, or has little loss, is the plasmon at 18.94 eV.", "Up to 8 eV, the mean ε₂ of the transitions between bands has local peaks of 28 at 1.6 eV and 8.5 at 5.3 eV. It is already over 1 at 0.3 eV, the lowest energy that is looked at, so no onset is given. A clear window, in which it stays under 1 just above the plasmon, is looked for only where the plasmon lies under 5 eV.", "At 633 nm, depending on the polarisation, the reflectance runs from 51 to 54%, a contrast of 3 points.", "Between 0.5 and 5 eV, a small sphere of it in water absorbs with its most prominent peak at 3.49 eV, where its cross-section for each volume is 44 μm² per μm³ and ε is −0.48 + 7.1i for the polarisation that absorbs most. The sphere's plasmon needs ε₁ near −3.5 and a small ε₂.", "From 2.67 eV to 3.24 eV, ε₁ is negative for one polarisation and positive for another, and that is the widest of several such stretches. But to count as hyperbolic it has to be larger in size than ε₂ in both, and no such range is 0.05 eV wide. Within that stretch it comes nearest at 3.11 eV, where ε is −0.63 + 8.7i along c and 0.76 + 10i along b.", "The order of its spins splits polarisations that the structure makes alike, so its contrast between polarisations and any hyperbolic range may owe something to that order, and aren't given as values."]}, "run_times": {"this_property": ["r²SCAN single point with independent-particle optics (8 atoms, 2,048 k-points, 103 bands, k·p interpolation between the k-points, spin-polarised): 1.8 min on 16 vCPUs (Intel Xeon)."]}}